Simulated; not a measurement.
{"material": "amorphous SiO₂/largely crystalline HfO₂ with an oxide layer of 75% V and 25% Zr", "family": "dipole layers between amorphous silica and largely crystalline hafnia", "design": {"dopant": "Zr", "codopant": "V", "share": 75}, "added_cations_1e14_per_cm2": {"V": 5.44, "Zr": 1.81}, "method": "Learned potentials made this structure. NEP89 quenched the two films, and PET-MAD relaxed them, and then, with every mass set to 25 u, melted the middle of the stack at 5000 K, held it at 3200 K for 4.5 ps, cooled it to 1400 K in 9 ps and then to 100 K, and relaxed it. r²SCAN at 500 eV (PAW, Γ point, dipole correction) then relaxed it for up to 12 steps, towards 0.12 eV/Å. Atoms tagged 0 stayed where the potentials put them, and those tagged 2 moved as one body. The undoped stacks' and crystalline oxides' values were calculated beforehand in the DFT code, with the same PAW files. A threshold shift is the vacuum step of a blank, which is the same stack with a layer of HfO₂, less this stack's.", "check_against_measurements": "This method missed its check: for six elements, differences between mean shifts were 0.32 V off, where 0.25 was allowed and predicting no change gives 0.44. That supports a large change's direction, and not its size. The other quantities are unchecked. No measured shift was compared for V. No measured shift was compared for Zr.", "limits": "There is no silicon channel, gate metal or fixed charge, and the layer was put at the interface by hand. The potentials have no explicit long-range electrostatics. PET-MAD's energies favour large dipoles more than r²SCAN's do, so it probably exaggerates differences between layers. The slab's free faces can set its gap. The melt's height is fixed by an assumed volume for each oxide, which the added thickness mostly repeats.", "note": "This is one small glass. Its step scatters from glass to glass by 0.6 to 1.2 V, depending on the layer, so only the mean of many is a prediction. A state's shares are as the DFT code divides it among the atoms, and another division would give other shares.", "zero_of_the_shifts": "The blank only adds HfO₂ to HfO₂, which should shift nothing, yet its vacuum step lies 0.26 ± 0.05 V from that of the stack with no layer, for an unknown cause. So the zero of these shifts is unsure by about that much, and those from the blank were mostly more negative than the measured ones. This layer's mean shift is negative from the blank and positive from the stack with no layer, so the calculation doesn't show which way it moves a threshold.", "threshold_shift_of_all_cells_V": {"mean": -0.141, "standard_error": 0.065, "cells": 125, "mean_from_the_stack_with_no_layer": 0.126}, "r2SCAN": {"vacuum_step_hafnia_less_silica_eV": -0.624, "slab_gap_eV": 1.183, "highest_filled_state_shares": {"O": 0.95, "Si": 0.0, "Hf": 0.04, "Zr": 0.0, "V": 0.0}, "lowest_empty_state_shares": {"O": 0.28, "Si": 0.02, "Hf": 0.0, "Zr": 0.0, "V": 0.7}, "threshold_shift_V": -0.791, "largest_force_left_eV_per_angstrom": 0.116, "dopants": {"V": {"effective_coordination_number": 3.88, "oxygen_bond_angstrom": 1.721, "share_of_its_oxygens_on_Si": 0.3, "share_of_its_oxygens_on_Hf": 0.48}, "Zr": {"effective_coordination_number": 4.47, "oxygen_bond_angstrom": 2.018, "share_of_its_oxygens_on_Si": 0.22, "share_of_its_oxygens_on_Hf": 0.56}}, "Si_O_Si_bridges": 41, "oxygens_on_one_Si": 14, "O_O_bonds": 0}, "structure_from_the_learned_potentials": {"cell_angstrom": [10.5, 10.5, 30.0], "elements": "O O O O O Si Si O Si Si Si O Si Si O O O Si O Si Si O O Si Si Si O O O O O Si O O O O O O O O Si O O O Si O O O O O O O O Si O O O Si Si O Si Si Si O Si O Si O O O O O Hf O O O Hf O Hf O O O O O O O Hf O O O Hf Hf O O O O Hf O O O O O O Hf Hf O Hf O Hf O O Hf O O Hf Hf O O Hf O Hf O Hf O Hf O Hf O O Hf O Hf O O Hf O O O O O O O Hf Hf O O O O Zr V O O O O V V O V V O O O O O Zr V O O O O O", "tags": "101011000000111100101101001100010011001110100001010111001011010010110110211222221212112212212221212111111112222111222112211211122212121221211211111111111111111111111111111", "positions_angstrom": [[10.327, 7.981, 11.349], [6.463, 9.793, 5.37], [1.18, 1.481, 17.053], [7.145, 3.904, 5.751], [0.784, 5.975, 12.673], [9.241, 0.84, 9.079], [5.062, 9.721, 6.208], [4.737, 3.018, 6.294], [2.286, 0.317, 6.287], [1.471, 7.931, 7.556], [6.609, 5.971, 8.643], [3.157, 4.156, 8.024], [10.014, 7.043, 12.618], [8.001, 5.269, 11.192], [1.225, 8.276, 9.163], [1.267, 10.137, 11.224], [5.326, 6.929, 8.268], [5.747, 4.28, 6.485], [9.876, 7.935, 13.98], [3.699, 2.698, 7.484], [0.415, 9.068, 10.333], [4.95, 8.711, 12.15], [3.79, 0.089, 5.651], [2.16, 5.335, 12.131], [8.681, 3.822, 6.318], [6.807, 9.943, 8.637], [9.682, 9.963, 9.786], [0.404, 10.338, 13.772], [4.597, 8.189, 6.098], [6.177, 4.528, 8.036], [0.676, 4.201, 8.662], [3.836, 1.72, 10.143], [8.748, 3.639, 7.938], [8.982, 10.395, 5.431], [6.293, 0.475, 11.865], [6.905, 5.994, 10.22], [1.889, 9.407, 6.999], [8.011, 6.479, 7.922], [9.692, 2.199, 9.844], [7.608, 0.814, 9.03], [2.131, 3.977, 9.315], [4.516, 2.015, 8.702], [2.993, 8.465, 14.024], [9.978, 0.842, 7.647], [9.97, 1.032, 6.031], [5.452, 10.163, 7.747], [8.366, 7.775, 5.608], [2.369, 2.463, 9.956], [2.732, 6.909, 7.304], [8.816, 10.014, 15.53], [0.962, 0.732, 5.423], [0.661, 9.117, 16.066], [0.312, 1.999, 12.416], [10.142, 9.332, 14.832], [9.45, 2.54, 5.672], [2.49, 1.681, 7.161], [4.477, 2.488, 11.461], [7.912, 9.303, 5.949], [5.392, 9.886, 11.117], [6.323, 9.19, 9.972], [9.066, 6.73, 6.662], [4.376, 1.116, 16.176], [4.341, 6.862, 6.959], [4.889, 5.607, 6.054], [1.122, 0.588, 12.529], [9.337, 5.275, 5.981], [9.723, 3.701, 9.209], [5.171, 2.809, 13.742], [0.046, 7.358, 6.993], [2.254, 5.018, 10.55], [9.271, 4.783, 10.301], [7.828, 9.237, 7.582], [9.544, 9.409, 23.09], [4.176, 5.788, 20.987], [2.696, 1.055, 12.718], [0.157, 0.659, 22.811], [6.876, 7.659, 24.181], [5.724, 2.409, 24.62], [4.285, 2.407, 23.101], [2.916, 9.401, 24.563], [6.507, 7.446, 19.524], [0.472, 5.91, 24.626], [9.535, 3.97, 19.102], [5.725, 5.912, 24.62], [5.116, 6.792, 14.534], [9.386, 2.213, 20.917], [6.876, 4.16, 24.186], [2.915, 5.904, 24.574], [1.498, 0.477, 19.285], [0.158, 4.158, 22.814], [9.541, 2.41, 23.093], [8.337, 7.703, 20.421], [2.879, 0.658, 22.615], [5.405, 4.157, 22.805], [2.916, 2.4, 24.579], [6.881, 2.144, 20.254], [9.543, 5.91, 23.089], [1.598, 2.684, 20.405], [0.472, 2.407, 24.63], [8.786, 5.075, 16.799], [6.794, 9.58, 20.838], [1.144, 3.876, 17.806], [6.532, 4.385, 15.274], [0.307, 2.245, 18.887], [5.18, 5.97, 19.273], [6.912, 2.831, 17.568], [2.178, 3.115, 16.264], [5.406, 7.656, 22.795], [4.287, 5.905, 23.1], [2.882, 7.645, 22.615], [8.163, 2.413, 24.558], [2.721, 4.324, 20.545], [4.552, 0.76, 19.193], [8.906, 5.833, 21.011], [1.624, 7.655, 24.2], [1.623, 4.154, 24.206], [8.132, 4.159, 22.601], [9.376, 7.15, 18.796], [7.798, 0.69, 16.782], [8.132, 0.663, 22.601], [6.873, 0.66, 24.184], [6.998, 10.271, 18.382], [1.724, 10.099, 17.376], [8.163, 9.41, 24.551], [10.268, 5.571, 18.119], [8.715, 2.521, 15.808], [8.166, 0.539, 20.29], [2.88, 4.147, 22.622], [0.473, 9.407, 24.628], [4.289, 9.406, 23.092], [3.924, 4.292, 18.914], [1.625, 0.655, 24.202], [5.427, 5.931, 17.145], [0.16, 7.66, 22.806], [5.282, 2.69, 19.054], [5.725, 9.409, 24.614], [8.164, 5.913, 24.553], [9.362, 9.407, 20.875], [8.134, 7.657, 22.599], [3.964, 9.551, 20.923], [3.572, 10.288, 16.704], [5.403, 0.659, 22.799], [8.15, 3.892, 20.541], [2.996, 0.825, 20.531], [0.779, 3.052, 14.916], [4.112, 2.59, 20.903], [3.599, 4.652, 15.617], [9.461, 4.134, 13.415], [5.429, 9.348, 19.498], [4.125, 7.66, 13.288], [2.627, 3.928, 12.931], [3.388, 6.357, 12.395], [8.588, 6.326, 12.281], [3.909, 7.574, 18.716], [3.604, 2.509, 13.133], [5.094, 5.415, 15.616], [4.129, 2.362, 17.231], [7.752, 3.776, 16.4], [9.894, 2.68, 13.81], [4.089, 0.138, 10.442], [7.233, 3.967, 11.744], [1.461, 8.594, 18.842], [5.938, 0.82, 15.9], [1.538, 6.512, 17.31], [6.732, 2.263, 12.557], [2.195, 7.133, 18.728], [6.496, 4.521, 19.582], [9.162, 1.077, 18.44], [3.372, 1.786, 14.993], [1.503, 5.879, 19.803], [8.351, 1.762, 13.499]]}, "structure_after_r2SCAN": {"cell_angstrom": [10.5, 10.5, 30.0], "elements": "O O O O O Si Si O Si Si Si O Si Si O O O Si O Si Si O O Si Si Si O O O O O Si O O O O O O O O Si O O O Si O O O O O O O O Si O O O Si Si O Si Si Si O Si O Si O O O O O Hf O O O Hf O Hf O O O O O O O Hf O O O Hf Hf O O O O Hf O O O O O O Hf Hf O Hf O Hf O O Hf O O Hf Hf O O Hf O Hf O Hf O Hf O Hf O O Hf O Hf O O Hf O O O O O O O Hf Hf O O O O Zr V O O O O V V O V V O O O O O Zr V O O O O O", "tags": "101011000000111100101101001100010011001110100001010111001011010010110110211222221212112212212221212111111112222111222112211211122212121221211211111111111111111111111111111", "positions_angstrom": [[10.362, 7.937, 11.335], [6.463, 9.793, 5.37], [1.406, 1.389, 16.994], [7.145, 3.904, 5.751], [0.842, 5.911, 12.642], [9.254, 0.83, 9.086], [5.062, 9.721, 6.208], [4.737, 3.018, 6.294], [2.286, 0.317, 6.287], [1.471, 7.931, 7.556], [6.609, 5.971, 8.643], [3.157, 4.156, 8.024], [10.081, 6.982, 12.6], [8.021, 5.262, 11.187], [1.235, 8.264, 9.155], [1.311, 10.096, 11.207], [5.326, 6.929, 8.268], [5.747, 4.28, 6.485], [9.997, 7.854, 13.973], [3.699, 2.698, 7.484], [0.433, 9.043, 10.333], [4.94, 8.666, 12.123], [3.79, 0.089, 5.651], [2.227, 5.271, 12.128], [8.681, 3.822, 6.318], [6.807, 9.943, 8.637], [9.704, 9.956, 9.797], [0.514, 10.268, 13.761], [4.597, 8.189, 6.098], [6.177, 4.528, 8.036], [0.676, 4.201, 8.662], [3.838, 1.699, 10.135], [8.748, 3.639, 7.938], [8.982, 10.395, 5.431], [6.29, 0.418, 11.891], [6.92, 5.992, 10.22], [1.889, 9.407, 6.999], [8.011, 6.479, 7.922], [9.696, 2.196, 9.844], [7.618, 0.807, 9.04], [2.132, 3.951, 9.308], [4.516, 2.015, 8.702], [3.061, 8.359, 14.067], [9.978, 0.842, 7.647], [9.97, 1.032, 6.031], [5.452, 10.163, 7.747], [8.366, 7.775, 5.608], [2.365, 2.431, 9.936], [2.732, 6.909, 7.304], [8.954, 9.911, 15.497], [0.962, 0.732, 5.423], [0.812, 9.034, 16.036], [0.363, 1.938, 12.409], [10.283, 9.242, 14.814], [9.45, 2.54, 5.672], [2.49, 1.681, 7.161], [4.509, 2.477, 11.424], [7.912, 9.303, 5.949], [5.389, 9.854, 11.113], [6.328, 9.176, 9.962], [9.066, 6.73, 6.662], [4.548, 1.003, 16.117], [4.341, 6.862, 6.959], [4.889, 5.607, 6.054], [1.188, 0.543, 12.515], [9.337, 5.275, 5.981], [9.727, 3.695, 9.204], [5.271, 2.762, 13.695], [0.046, 7.358, 6.993], [2.291, 4.98, 10.542], [9.284, 4.783, 10.287], [7.828, 9.237, 7.582], [9.75, 9.318, 22.987], [4.39, 5.701, 20.875], [2.757, 1.024, 12.689], [0.363, 0.568, 22.708], [7.082, 7.567, 24.078], [5.93, 2.318, 24.517], [4.491, 2.316, 22.998], [3.122, 9.309, 24.46], [6.723, 7.351, 19.432], [0.678, 5.818, 24.523], [9.737, 3.895, 18.997], [5.931, 5.821, 24.517], [5.254, 6.726, 14.463], [9.603, 2.121, 20.799], [7.082, 4.068, 24.083], [3.121, 5.812, 24.471], [1.674, 0.375, 19.224], [0.364, 4.066, 22.711], [9.748, 2.318, 22.99], [8.549, 7.611, 20.321], [3.085, 0.566, 22.512], [5.611, 4.066, 22.702], [3.122, 2.308, 24.476], [7.098, 2.058, 20.145], [9.749, 5.818, 22.986], [1.819, 2.596, 20.309], [0.679, 2.315, 24.527], [9.003, 4.97, 16.682], [6.991, 9.491, 20.767], [1.357, 3.79, 17.733], [6.762, 4.29, 15.116], [0.504, 2.172, 18.825], [5.404, 5.871, 19.169], [7.131, 2.768, 17.448], [2.367, 3.023, 16.209], [5.612, 7.564, 22.692], [4.493, 5.814, 22.997], [3.088, 7.554, 22.512], [8.369, 2.322, 24.455], [2.943, 4.232, 20.448], [4.753, 0.663, 19.104], [9.119, 5.741, 20.899], [1.83, 7.563, 24.097], [1.829, 4.063, 24.103], [8.338, 4.068, 22.498], [9.587, 7.067, 18.687], [7.98, 0.613, 16.742], [8.338, 0.572, 22.498], [7.079, 0.568, 24.081], [7.201, 10.194, 18.325], [1.91, 9.999, 17.33], [8.37, 9.318, 24.448], [10.485, 5.498, 18.025], [8.936, 2.408, 15.707], [8.369, 0.442, 20.203], [3.086, 4.056, 22.519], [0.68, 9.316, 24.524], [4.495, 9.314, 22.989], [4.14, 4.203, 18.81], [1.831, 0.564, 24.099], [5.687, 5.796, 17.038], [0.366, 7.568, 22.703], [5.483, 2.593, 18.969], [5.931, 9.318, 24.511], [8.37, 5.822, 24.45], [9.568, 9.318, 20.756], [8.34, 7.566, 22.496], [4.156, 9.448, 20.815], [3.752, 10.168, 16.642], [5.609, 0.568, 22.696], [8.359, 3.805, 20.442], [3.197, 0.726, 20.436], [0.938, 2.955, 14.87], [4.324, 2.504, 20.797], [3.834, 4.536, 15.544], [9.543, 4.085, 13.483], [5.638, 9.248, 19.428], [4.191, 7.589, 13.288], [2.689, 3.881, 12.932], [3.451, 6.299, 12.388], [8.639, 6.286, 12.29], [4.128, 7.459, 18.587], [3.692, 2.456, 13.114], [5.316, 5.314, 15.507], [4.307, 2.256, 17.158], [7.965, 3.696, 16.267], [9.986, 2.622, 13.843], [4.1, 0.116, 10.422], [7.277, 3.96, 11.75], [1.674, 8.488, 18.782], [6.113, 0.725, 15.85], [1.758, 6.422, 17.219], [6.822, 2.213, 12.521], [2.416, 7.03, 18.647], [6.712, 4.424, 19.476], [9.362, 1.006, 18.335], [3.536, 1.66, 14.929], [1.702, 5.773, 19.704], [8.43, 1.703, 13.433]]}, "run_times": ["melt and quench of 2 cells with the learned potential PET-MAD, 64 runs (171 atoms): 2,370 to 6,006 s each on 4 vCPUs (AMD EPYC, Intel Xeon).", "r²SCAN relaxation, 128 runs (171 atoms): 114 to 1,258 s each on 16 vCPUs (AMD EPYC, Intel Xeon).", "HSE06 single point, 3 runs (171 atoms): 1,173 to 1,382 s each on 16 vCPUs (Intel Xeon)."]}